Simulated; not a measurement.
{"fragment": "CH3C", "formula": "C2H3", "face": "ε-TaN(10-11)", "about": "Part of a network of reactions for the thermal atomic layer deposition of TaN on itself. The slab was cut from the crystal at rev-vdW-DF2's lattice (a = 5.210, c = 2.913 Å), and is 9.2 Å thick, with its lowest 58% of atoms held and N outermost. In rev-vdW-DF2 it had the lowest surface energy of 12 endings with the film's own formula, of 4 low-index faces that aren't polar, each in its smallest cell. In rev-vdW-DF2's tests of this slab with Cl, CO and an adatom, a finer k-mesh than the energies' moved an energy of adsorption by up to 0.02 eV (0.7%), a wider cell (where the site was the same) by 0.006 eV (0.3%), and more held layers by 0.03 eV (1.1%), where the percentages are of those energies' mean size. Vibrations are taken on a rigid slab, so by the reduced mass the stretch of a bond to one of its N, other than H's, can be a quarter or more too low. The film is taken to be this form of the crystal, though it may grow in another, or be amorphous.", "method": "Plane-wave PAW DFT. rev-vdW-DF2 made the structures and vibrations, from starts that learned potentials proposed, and r²SCAN+rVV10, optB88-vdW and RPBE are single points on those structures. optB88-vdW is close kin to rev-vdW-DF2, so their agreement shows little, and RPBE has no dispersion, so it binds large fragments too weakly. A star marks what is adsorbed. Each fragment is alone in its cell on a clean face, where a film that grows is crowded and rough. Energies are electronic, with no zero-point energy unless they say so. The slab is Ta48N48, with its lowest 56 atoms held, in a cell of 1.12 nm² by 25 Å, with a dipole correction. Its k-mesh is 2×2 shifted for structures and 3×3 shifted for energies, which are extrapolated from a Gaussian smearing of 0.2 eV. Each energy had a search for lower electronic states. rev-vdW-DF2's also tested for a magnet, and the other methods have spin only where it found one. Free molecules and solids were relaxed in rev-vdW-DF2 too, in cells and meshes of their own, and each method has one cutoff for them and the slab. Atoms count as bonded within 1.22 times the sum of their covalent radii plus 0.1 Å, and hollows of different stacking aren't told apart. Wavenumbers are with the slab held still, so by the reduced mass the stretch of a bond to one of its atoms is too low, by up to about half where that atom is much the lighter.", "search": "The learned potential PET-MAD relaxed 40 starts, which were made by docking it at random sites. It then tried 16 changes to the lowest. Another learned potential relaxed 96 more starts. DFT relaxed 2 of the proposed structures.", "known_errors": ["Against 9 binding energies of H, O and small molecules on Ru, Rh and Ir, derived from measurements, the mean absolute error was 0.33 eV (29% of the mean size) in rev-vdW-DF2, 0.49 (43%) in r²SCAN+rVV10, 0.33 (29%) in optB88-vdW and 0.29 (25%) in RPBE. In rev-vdW-DF2, all of them were too strong. RPBE's error is mostly that of NH₃ and two alkanes, which it binds too weakly or not at all. In rev-vdW-DF2, 7 differences between them of over 0.2 eV (0.61 on average) were 25% off, and 100% had the right sign. So rev-vdW-DF2 missed our pass mark (0.2 eV and 25%, with differences under 50% off and 85% right in sign). Trends between faces are barely tested. No measured case had a halogen, a precursor or a large ligand, or was on Mo or a compound.", "A random 75 early fragments were searched again, about three times as hard and from another seed. In rev-vdW-DF2 that found a state over 0.1 eV lower (3% of a mean formation energy) in 6 of them, by at most 0.8 eV. The larger ones among them had had about 50 to 65 starts on PET-MAD, where later ones have 112."], "formation_energy_eV": {"reaction": "2 CH4(g) → CH3C* + 2.5 H2(g)", "rev-vdW-DF2": 0.82, "r²SCAN+rVV10": 0.91, "optB88-vdW": 0.76, "RPBE": 1.42, "range": "0.66 eV, 68% of their mean size (0.15 eV without RPBE)", "signs": "agree"}, "in_rev-vdW-DF2": {"bonded": "C to 3 Ta", "bonds_to_the_slab_Å": {"C1–Ta(s)": [2.19, 2.26, 2.31]}, "own_bonds_Å": {"C1–C2": 1.52, "C2–H3": 1.1, "C2–H4": 1.11, "C2–H5": 1.1}, "bader_charge_e": -1.11, "bader_charges_e": {"C1": -1.13, "C2": 0.01, "H3": -0.0, "H4": -0.0, "H5": 0.01}, "work_function_eV": {"clean": 4.28, "with_it": 4.15}, "d_band_centre_of_the_bonded_atoms_when_clean_eV": 0.94, "largest_move_of_a_slab_atom_Å": 0.18, "wavenumbers_cm-1": "98 118 146 333 386 433 976 985 1041 1337 1410 1421 2883 2929 2951", "structure_Å": "C1 0.00 0.00 0.46; C2 0.20 -0.28 1.94; H3 -0.75 -0.58 2.42; H4 0.55 0.62 2.48; H5 0.94 -1.07 2.11; Ta(s) 1.50 -0.61 -1.19; Ta(s) -1.83 -0.55 -0.76; Ta(s) 0.20 1.95 -0.51"}, "run_times": ["a search for a fragment's poses with the learned potential PET-MAD (101 atoms): 179 s on 16 vCPUs (AMD EPYC).", "relaxations with a learned potential, and not DFT (101 atoms): 14 s on one shared H100.", "rev-vdW-DF2 relaxation of a slab, 3 runs (96 to 101 atoms): 72 to 615 s each on 16 vCPUs (AMD EPYC, Intel Xeon).", "rev-vdW-DF2 single point on a slab, with a search for lower electronic states, 3 runs (96 to 101 atoms): 51 to 1,028 s each on 16 vCPUs (Intel Xeon).", "r²SCAN+rVV10 single point on a slab, with a search for lower electronic states, 2 runs (96 to 101 atoms): 308 to 514 s each on 16 vCPUs (AMD EPYC, Intel Xeon).", "optB88-vdW single point on a slab, with a search for lower electronic states, 2 runs (96 to 101 atoms): 78 to 102 s each on 16 vCPUs (AMD EPYC).", "RPBE single point on a slab, with a search for lower electronic states, 2 runs (96 to 101 atoms): 96 to 153 s each on 16 vCPUs (AMD EPYC, Intel Xeon).", "rev-vdW-DF2 force constants of an adsorbate by finite differences in the DFT code (101 atoms): 1,650 s on 16 vCPUs (Intel Xeon)."]}